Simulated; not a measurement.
{"formula": "Cs3VOF5", "space_group": "I4mm", "property": "Bader charges", "method": {"name": "r²SCAN+U (U = 1 eV on V), with Bader's analysis of the density", "program": "our DFT code", "known_error": "In our tests on over 100 crystals, our DFT code's and VASP's mean charges of an element differed by 0.01 e in the median, and by about 0.3 e at most, in perchlorates, where our DFT code's match a calculation with all the electrons."}, "notes": ["A Bader charge is not an oxidation state: in a salt it's usually smaller, and in an alloy it also counts how the atoms share the space.", "Our own script averages the atoms' charges, and gives any maximum of the density on a bond between two like atoms of a non-metal or metalloid to those atoms.", "The remaining notes are on the crystal's structure and ground state.", "In our tests on five chlorides and bromides, the gap in r²SCAN with a U was up to 1.5 eV too narrow. We have tested no fluoride, whose gap may be several eV too narrow.", "r²SCAN+U can choose the wrong magnetic order, or give one to a crystal that really has none.", "A U can give moments to a compound with one d electron that really has none, as it does the metal SrVO₃, and VO₂, whose ions really pair."], "caution": "The crystal's structure or ground state is in some doubt; see the notes after the results.", "structure": {"cell": {"a": 6.681, "c": 9.385}, "sites": [["Cs", "2a", 0, 0, 0], ["Cs", "4b", 0, 0.5, 0.2464], ["V", "2a", 0, 0, 0.4895], ["O", "2a", 0, 0, 0.3141], ["F", "2a", 0, 0, 0.7049], ["F", "8c", 0.204, 0.204, 0.5135]], "relaxed_in": "r²SCAN+U (U = 1 eV on V)", "starting_structure": "a calculated one from the Open Quantum Materials Database"}, "values": {"mean_charges_e": {"Cs": 0.92, "V": 2.28, "O": -1.02, "F": -0.8}, "mean_basin_volumes_Å3": {"Cs": 35.2, "V": 6.9, "O": 17.6, "F": 15.9}}, "ground_state": {"method": "r²SCAN+U", "program": "our DFT code", "energy_above_hull_meV_per_atom": 0, "magnetic_order": "ferromagnetic", "kind_of_order_is_decided_in_this_method": false}, "notes_on_the_results": {"notes": ["The remaining notes are on the crystal's structure and ground state.", "The magnetic order is undecided, since the lowest states are too close to rank with confidence.", "The gap depends on the order: in r²SCAN+U and on the same k-points, another state, with opposed spins and no net moment, has a gap that is 0.08 eV wider."]}, "run_times": {"this_property": ["Our DFT code, r²SCAN+U single point with Bader charges (10 atoms, 192 k-points, spin-polarised): 27 s on 4 vCPUs (AMD EPYC)."]}}